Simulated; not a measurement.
{"formula": "NH4PbCl3", "space_group": "R3", "property": "relaxed structure and formation energy", "method": {"name": "r²SCAN", "program": "dft", "known_error": "On oxides and halides in our tests, it missed measured formation enthalpies by 0.07 eV per atom and volumes by 1% on average. Its competing phases and elements may have used any of our builds. Put on one zero, their energies agreed within 0.13 meV per atom in nine of ten, but about one magnetic run in fifty ended in another state."}, "notes": ["A learned potential took the relaxation's first steps, and DFT finished it. No distortion of lower symmetry was looked for, except any that an order of spins or orbitals brings, so the crystal may be unstable against one.", "The values with spin–orbit coupling rest on a further run, with no atom moved. All the others leave it out. In our tests on four compounds of Pb, formation energies lay 0.12 eV per atom below measured enthalpies on average without the coupling, and 0.03 below with it.", "The hull is built from a list of measured and predicted phases of these elements, in the same method. Most of those were relaxed by a learned potential and then loosely by DFT, which in a few left the potential's cell as it was.", "Without spin–orbit coupling, which lowers free atoms of Tl, Pb, Bi and Po, the cohesive energy is too high.", "The formation energy leaves out zero-point energy, which matters with so much hydrogen, and in our tests those of compounds rich in N–H bonds lay 0.06 to 0.19 eV per atom below their measured enthalpies.", "A label such as H1 counts that element's sites, in the structure's order.", "Our list of phases has no other structure of this formula, so none was compared.", "Without spin–orbit coupling, the gap in r²SCAN of a halide of Tl or Pb is typically about 10% too narrow.", "With spin–orbit coupling a gap in r²SCAN is usually too narrow, so it needn't be nearer the real one than the gap without."], "values": {"formation_energy_eV_per_atom": -0.885, "energy_above_hull_meV_per_atom": 24, "cohesive_energy_eV_per_atom": 3.2, "band_gap_eV": 3.11, "gap_is_direct": false, "least_direct_gap_eV": 3.34, "density_g_per_cm3": 3.13, "volume_Å3_per_atom": 19.58, "magnetic_order": "none", "formation_energy_with_spin_orbit_eV_per_atom": -0.85, "band_gap_with_spin_orbit_eV": 2.06, "least_direct_gap_with_spin_orbit_eV": 2.21, "dimensions_of_bonding": 3, "is_polar": true, "nearest_neighbours_Å": {"N–H": 1.02, "H–Cl": 2.26, "Pb–Cl": 2.84}, "neighbours": {"N": "4 H (1 at 1.02 and 3 at 1.03 Å)", "H1": "1 N at 1.02 Å, facing 3 Cl at 2.76 Å (N–H···Cl 128°)", "H2": "1 N at 1.03 Å, facing 1 Cl at 2.26 Å (N–H···Cl 174°)", "Pb": "6 Cl (3 at 2.84 and 3 at 2.93 Å)", "Cl": "1 H at 2.26 Å (bonded to another atom) and 2 Pb at 2.84 and 2.93 Å (Pb–Cl–Pb 155°)"}, "lowest_mixture_of_other_formulas": [{"formula": "NH4Cl", "space_group": "P-43m", "share_of_atoms": 0.667, "formation_energy_eV_per_atom": -0.664, "structure_is_from": "the Materials Project"}, {"formula": "PbCl2", "space_group": "Pnma", "share_of_atoms": 0.333, "formation_energy_eV_per_atom": -1.399, "structure_is_from": "the Materials Project"}], "energy_above_that_mixture_meV_per_atom": 24}, "structure": {"cell": {"a": 7.532, "c": 10.759}, "sites": [["N", "3a", 0, 0, 0], ["H", "3a", 0, 0, 0.0951], ["H", "9b", 0.1307, 0.0019, 0.9692], ["Pb", "3a", 0, 0, 0.4353], ["Cl", "9b", 0.0125, 0.4269, 0.9192]], "relaxed_in": "r²SCAN", "before_relaxation": {"source": "a calculated one from the Open Quantum Materials Database", "space_group": "R3", "cell": {"a": 7.428, "c": 11.022}, "sites": [["N", "3a", 0, 0, 0], ["H", "3a", 0, 0, 0.0937], ["H", "9b", 0.1375, 0.0088, 0.9693], ["Pb", "3a", 0, 0, 0.436], ["Cl", "9b", 0.0098, 0.4178, 0.9159]]}}, "notes_on_the_results": {"notes": ["Through its 6 Cl, Pb shares corners with 6 Pb (Pb–Cl–Pb 155°). That count leaves out N.", "The formation energy is relative to N₂ molecules, H₂ molecules, fcc Pb and Cl₂ molecules.", "No moments survive from a start with parallel spins.", "The band gap is indirect, from the zone-boundary point k = (0, 0, 1.5) to a point near k = (0.03, −0.02, 1.14). At their nearest, the two edges' k-points lie 0.21 Å⁻¹ apart. The least direct gap lies at a point near k = (0, 0, 1.32). Here k is in the reciprocal axes of the conventional cell."]}, "run_times": {"relaxation_and_ground_state": ["The learned potential PET-MAD, first guess at the structure, which DFT may not use (9 atoms): 17 s on 4 vCPUs (AMD EPYC).", "r²SCAN single point, 2 runs (9 atoms): 10 s (54 k-points, spin-polarised) and 10 s (50 k-points) on 4 vCPUs (Intel Xeon).", "r²SCAN relaxation (9 atoms, 54 k-points, 7 steps): 16 s on 4 vCPUs (Intel Xeon).", "r²SCAN relaxation (9 atoms, 250 k-points, 2 steps): 7 s on 16 vCPUs (AMD EPYC).", "r²SCAN single point with band energies, 4 runs (9 atoms, 54 k-points): from 10 s (bands at 29 k-points) to 25 s (bands at 71 k-points) on 4 vCPUs (Intel Xeon), summing to 69 s.", "r²SCAN+SOC single point with band energies, 2 runs (9 atoms, 50 k-points): 4 s (bands at 11 k-points) and 8 s (with a search for the band edges over many further k-points) on 16 vCPUs (AMD EPYC).", "Together these used 13 vCPU-minutes."]}}